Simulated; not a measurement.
{"formula": "Sr2Ir2In3Sn", "space_group": "Cm", "property": "orbital make-up of the electronic states", "method": {"name": "r²SCAN, with Löwdin's projections of the states", "program": "our DFT code", "known_error": "In our tests on 61 crystals, our DFT code and VASP agreed within 0.05 eV on a centre and 1 point on a share nine times in ten, but another choice of orbitals often changes a share by 10 to 60% of itself, and typically moves a centre by 0.1 eV, or by 0.3 for an early metal's d and 0.7 for a metal's p."}, "notes": ["Our DFT code projects the states on free atoms' orbitals, made orthogonal by Löwdin's method, and our own script averages over energy, so counts and shares are approximate.", "A shell's centre is the mean energy of the middle 80% of its filled states, over all its element's atoms, and its marks are the means around their 10% and 90% points. Its count includes its share of the bonds, so a formally empty shell has one too.", "Energies are from the Fermi level, and states are counted down to −12 eV, or −17 for In 5s, In 5p, Sn 5s and Sn 5p. A shell may have gaps between its marks, so its centre is a mean and needn't be a level. Weight in a distant band can pull a mark far out, and the centre too.", "Densities of states are of both spins, and are converged to about 5%, except beside narrow peaks and in dips. Those at the Fermi level are averaged over about 0.1 eV, so beside a steep edge they take in its tail.", "The rest of the states lies in shells that aren't named, such as most elements' outer s, or in no orbital, as between the atoms. Most metals' empty p shells aren't projected on, so their neighbours' counts and shares take in part of that weight.", "The empty d shell of Sr is projected on for the shares, and not for the counts.", "The d shell of Sr is wide enough to take in part of the neighbours' states, so its weight at the Fermi level can be too high.", "These states are calculated without spin–orbit coupling, which would split In 5p, Ir 5d and Sn 5p."], "structure": {"cell": {"a": 11.176, "b": 4.417, "c": 7.883, "beta": 90.48}, "sites": [["Sr", "2a", 0, 0, 0], ["Sr", "2a", 0.1194, 0, 0.5013], ["Ir", "2a", 0.2758, 0, 0.9915], ["Ir", "2a", 0.8404, 0, 0.5041], ["In", "2a", 0.3999, 0, 0.3008], ["In", "2a", 0.4061, 0, 0.6927], ["In", "2a", 0.7177, 0, 0.197], ["Sn", "2a", 0.7188, 0, 0.8039]], "relaxed_in": "r²SCAN", "starting_structure": "a calculated one from the Open Quantum Materials Database"}, "values": {"filled_shells": {"Ir 5d": {"electrons_per_atom": 8.3, "centre_eV": -2.2, "lower_mark_eV": -3.8, "upper_mark_eV": -1.0}, "In 5s": {"electrons_per_atom": 1.3, "centre_eV": -5.64, "lower_mark_eV": -8.1, "upper_mark_eV": -1.8}, "In 5p": {"electrons_per_atom": 2.3, "centre_eV": -2.74, "lower_mark_eV": -6.6, "upper_mark_eV": -0.4}, "Sn 5s": {"electrons_per_atom": 1.4, "centre_eV": -7.61, "lower_mark_eV": -9.3, "upper_mark_eV": -2.9}, "Sn 5p": {"electrons_per_atom": 2.9, "centre_eV": -3.03, "lower_mark_eV": -6.0, "upper_mark_eV": -0.6}}, "states_at_the_fermi_level_per_eV_per_atom": 0.44, "mean_states_per_eV_per_atom_in_ranges_from_the_fermi_level": {"−1.5 to 0 eV": 0.6, "−0.3 to 0 eV": 0.47, "0 to 0.3 eV": 0.45, "0 to 1.5 eV": 0.37}, "shares_at_the_fermi_level_percent": {"In 5p": 33, "Ir 5d": 27, "Sr 4d": 17, "Sn 5p": 11, "In 5s": 4, "Sn 5s": 1, "the rest": 7}, "states_at_the_fermi_level_per_eV_per_atom_of_its_element": {"Sr 4d": 0.3, "Ir 5d": 0.48, "In 5s": 0.049, "In 5p": 0.39, "Sn 5s": 0.037, "Sn 5p": 0.4}}, "ground_state": {"method": "r²SCAN", "program": "our DFT code", "energy_above_hull_meV_per_atom": 0, "magnetic_order": "none"}, "notes_on_the_results": {"notes": ["Within 1.5 eV of the Fermi level the density of states, per eV and atom and averaged over about 0.1 eV, is highest (0.80) at −1.10 eV. Within 1.5 eV of the Fermi level it is lowest (0.25) at +1.30 eV."]}, "run_times": {"this_property": ["Our DFT code, r²SCAN single point with density of states, 2 runs (8 atoms, 405 k-points, 2,304-point k-mesh for the density of states): 97 s to 2.4 min each on 16 vCPUs (AMD EPYC).", "Of these, the runs added for the analysis of the shells (methods run: r²SCAN) used 38 vCPU-minutes.", "Of these, the runs added for the analysis of the Fermi level (methods run: r²SCAN) used 26 vCPU-minutes.", "A calculation may also rest on runs that weren't added for it."]}}